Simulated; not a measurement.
{"formula": "ScHfRuZn", "space_group": "P4mm", "property": "orbital make-up of the electronic states", "method": {"name": "r²SCAN, with Löwdin's projections of the states", "program": "our DFT code", "known_error": "In our tests on 61 crystals, our DFT code and VASP agreed within 0.05 eV on a centre and 1 point on a share nine times in ten, but another choice of orbitals often changes a share by 10 to 60% of itself, and typically moves a centre by 0.1 eV, or by 0.3 for an early metal's d and 0.7 for a metal's p."}, "notes": ["Our DFT code projects the states on free atoms' orbitals, made orthogonal by Löwdin's method, and our own script averages over energy, so counts and shares are approximate.", "A shell's centre is the mean energy of the middle 80% of its filled states, over all its element's atoms, and its marks are the means around their 10% and 90% points. Its count includes its share of the bonds, so a formally empty shell has one too.", "In our tests against measurement (in arXiv:1505.05245 and arXiv:2007.11150), r²SCAN put the d states of Zn and Cd 1.6 to 3.2 eV too high.", "Energies are from the Fermi level, and states are counted down to −12 eV, or −17 for Sc 3d, Hf 5d and Zn 3d. A shell may have gaps between its marks, so its centre is a mean and needn't be a level. Weight in a distant band can pull a mark far out, and the centre too.", "Densities of states are of both spins, and are converged to about 5%, except beside narrow peaks and in dips. Those at the Fermi level are averaged over about 0.1 eV, so beside a steep edge they take in its tail.", "The rest of the states lies in shells that aren't named, such as most elements' outer s, or in no orbital, as between the atoms. Most metals' empty p shells aren't projected on, so their neighbours' counts and shares take in part of that weight.", "The d shell of Sc is wide enough to take in part of the neighbours' states, so its weight in the filled states and at the Fermi level can be too high.", "These states are calculated without spin–orbit coupling, which would split Hf 5d."], "structure": {"cell": {"a": 3.255, "c": 6.608}, "sites": [["Sc", "1a", 0, 0, 0], ["Hf", "1a", 0, 0, 0.4776], ["Ru", "1b", 0.5, 0.5, 0.2521], ["Zn", "1b", 0.5, 0.5, 0.7396]], "relaxed_in": "r²SCAN", "starting_structure": "a calculated one from the Alexandria database"}, "values": {"filled_shells": {"Sc 3d": {"electrons_per_atom": 1.9, "centre_eV": -1.92, "lower_mark_eV": -4.2, "upper_mark_eV": -0.4}, "Hf 5d": {"electrons_per_atom": 3.2, "centre_eV": -2.48, "lower_mark_eV": -4.8, "upper_mark_eV": -0.5}, "Ru 4d": {"electrons_per_atom": 7.4, "centre_eV": -2.55, "lower_mark_eV": -3.8, "upper_mark_eV": -1.4}, "Zn 3d": {"electrons_per_atom": 9.9, "centre_eV": -7.27, "lower_mark_eV": -7.4, "upper_mark_eV": -7.1}}, "states_at_the_fermi_level_per_eV_per_atom": 0.44, "mean_states_per_eV_per_atom_in_ranges_from_the_fermi_level": {"−1.5 to 0 eV": 0.56, "−0.3 to 0 eV": 0.47, "0 to 0.3 eV": 0.5, "0 to 1.5 eV": 0.62}, "shares_at_the_fermi_level_percent": {"Hf 5d": 37, "Sc 3d": 27, "Ru 4d": 10, "Zn 3d": 1, "the rest": 24}, "states_at_the_fermi_level_per_eV_per_atom_of_its_element": {"Sc 3d": 0.48, "Hf 5d": 0.66, "Ru 4d": 0.17, "Zn 3d": 0.018}}, "ground_state": {"method": "r²SCAN", "program": "our DFT code", "energy_above_hull_meV_per_atom": 74, "magnetic_order": "none"}, "notes_on_the_results": {"notes": ["Within 1.5 eV of the Fermi level the density of states, per eV and atom and averaged over about 0.1 eV, is highest (1.24) at the upper end of that range. Within 1.5 eV of the Fermi level it is lowest (0.32) at +0.50 eV."]}, "run_times": {"this_property": ["Our DFT code, r²SCAN single point with density of states (4 atoms, 726 k-points, 4,000-point k-mesh for the density of states): 66 s on 4 vCPUs (Intel Xeon)."]}}